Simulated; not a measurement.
{"formula": "Co12Ni17", "space_group": "I-43m", "property": "orbital make-up of the electronic states", "method": {"name": "r²SCAN, with Löwdin's projections of the states", "program": "our DFT code", "known_error": "In our tests on 61 crystals, our DFT code and VASP agreed within 0.05 eV on a centre and 1 point on a share nine times in ten, but another choice of orbitals often changes a share by 10 to 60% of itself, and typically moves a centre by 0.1 eV, or by 0.3 for an early metal's d and 0.7 for a metal's p."}, "notes": ["Our DFT code projects the states on free atoms' orbitals, made orthogonal by Löwdin's method, and our own script averages over energy, so counts and shares are approximate.", "A shell's centre is the mean energy of the middle 80% of its filled states, over all its element's atoms, and its marks are the means around their 10% and 90% points. Its count includes its share of the bonds, so a formally empty shell has one too.", "Energies are from the Fermi level, and states are counted down to −12 eV. A shell may have gaps between its marks, so its centre is a mean and needn't be a level. Weight in a distant band can pull a mark far out, and the centre too.", "Densities of states are of both spins, and are converged to about 5%, except beside narrow peaks and in dips. Those at the Fermi level are averaged over about 0.1 eV, so beside a steep edge they take in its tail.", "The rest of the states lies in shells that aren't named, such as most elements' outer s, or in no orbital, as between the atoms. Most metals' empty p shells aren't projected on, so their neighbours' counts and shares take in part of that weight.", "The remaining notes are on the crystal's structure and ground state.", "r²SCAN puts the magnetic metals Cr, Fe and Co too low in energy beside many of their compounds, so one that has been made can seem unstable, most of all where that element is among its competing phases.", "r²SCAN can give a metal moments that are too large, or that the real one lacks, and can choose the wrong order."], "values": {"filled_shells": {"Co 3d": {"electrons_per_atom": 7.7, "centre_eV": -3.21, "lower_mark_eV": -5.2, "upper_mark_eV": -1.1}, "Ni 3d": {"electrons_per_atom": 8.8, "centre_eV": -2.25, "lower_mark_eV": -4.3, "upper_mark_eV": -0.7}}, "states_at_the_fermi_level_per_eV_per_atom": 0.79, "mean_states_per_eV_per_atom_in_ranges_from_the_fermi_level": {"−1.5 to 0 eV": 1.44, "−0.3 to 0 eV": 0.73, "0 to 0.3 eV": 0.91, "0 to 1.5 eV": 0.92}, "shares_at_the_fermi_level_percent": {"Ni 3d": 61, "Co 3d": 28, "the rest": 11}, "states_at_the_fermi_level_per_eV_per_atom_of_its_element": {"Co 3d": 0.54, "Ni 3d": 0.82}}, "structure": {"cell": {"a": 8.555}, "sites": [["Co", "24g", 0.0917, 0.0917, 0.7189], ["Ni", "2a", 0, 0, 0], ["Ni", "8c", 0.1756, 0.1756, 0.1756], ["Ni", "24g", 0.1421, 0.1421, 0.46]], "relaxed_in": "r²SCAN", "starting_structure": "a calculated one from the Open Quantum Materials Database"}, "ground_state": {"method": "r²SCAN", "program": "our DFT code", "energy_above_hull_meV_per_atom": 82, "magnetic_order": "ferromagnetic"}, "notes_on_the_results": {"notes": ["Within 1.5 eV of the Fermi level the density of states, per eV and atom and averaged over about 0.1 eV, is highest (2.61) at −1.40 eV. Within 1.5 eV of the Fermi level it is lowest (0.38) at +1.35 eV."]}, "run_times": {"this_property": ["Our DFT code, r²SCAN single point with density of states (29 atoms, 6×6×6 k-mesh, 11×11×11 k-mesh for the density of states, spin-polarised): 6.1 min on 16 vCPUs (Intel Xeon)."]}}